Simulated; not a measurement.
{"fragment": "Ru(CH3NC(CH3)NCH2)(Me-amd)(CO)2", "formula": "RuC10H17N4O2", "abbreviations": {"Me-amd": "N,N'-dimethylacetamidinate, C4H9N2"}, "face": "RuAl(100)", "about": "Part of a network of reactions for the thermal atomic layer deposition of RuAl on itself. The slab was cut from the crystal at rev-vdW-DF2's lattice (a = 2.993 Å), and is 8.8 Å thick, with its lowest 57% of atoms held and Al outermost. In rev-vdW-DF2 it had the lowest surface energy of 8 endings of 5 low-index faces that aren't polar, each in its smallest cell, at chemical potentials midway between those of the film's equilibria with its two neighbouring solids. In rev-vdW-DF2's tests of this slab with Cl, CO and an adatom, a finer k-mesh than the energies' moved an energy of adsorption by up to 0.02 eV (0.9%), a wider cell (where the site was the same) by 0.02 eV (0.9%), and more held layers by 0.02 eV (1.2%), where the percentages are of those energies' mean size.", "method": "Plane-wave PAW DFT. rev-vdW-DF2 made the structures and vibrations, from starts that learned potentials proposed, and r²SCAN+rVV10, optB88-vdW and RPBE are single points on those structures. optB88-vdW is close kin to rev-vdW-DF2, so their agreement shows little, and RPBE has no dispersion, so it binds large fragments too weakly. A star marks what is adsorbed. Each fragment is alone in its cell on a clean face, where a film that grows is crowded and rough. Energies are electronic, with no zero-point energy unless they say so. The slab is Al72Ru54, with its lowest 72 atoms held, in a cell of 1.61 nm² by 27.5 Å, with a dipole correction. Its k-mesh is 2×2 shifted for structures and 3×3 for energies, which are extrapolated from a Gaussian smearing of 0.2 eV. Each energy had a search for lower electronic states. rev-vdW-DF2's also tested for a magnet, and the other methods have spin only where it found one. Free molecules and solids were relaxed in rev-vdW-DF2 too, in cells and meshes of their own, and each method has one cutoff for them and the slab. Atoms count as bonded within 1.22 times the sum of their covalent radii plus 0.1 Å, and hollows of different stacking aren't told apart. Wavenumbers are with the slab held still, so by the reduced mass the stretch of a bond to one of its atoms is too low, by up to about half where that atom is much the lighter.", "search": "The learned potential PET-MAD relaxed 112 starts, which were made by docking it at random sites. It then tried 96 changes to the lowest. Another learned potential relaxed 144 more starts. DFT relaxed 4 of the proposed structures.", "known_errors": ["Against 9 binding energies of H, O and small molecules on Ru, Rh and Ir, derived from measurements, the mean absolute error was 0.33 eV (29% of the mean size) in rev-vdW-DF2, 0.49 (43%) in r²SCAN+rVV10, 0.33 (29%) in optB88-vdW and 0.29 (25%) in RPBE. In rev-vdW-DF2, all of them were too strong. RPBE's error is mostly that of NH₃ and two alkanes, which it binds too weakly or not at all. In rev-vdW-DF2, 7 differences between them of over 0.2 eV (0.61 on average) were 25% off, and 100% had the right sign. So rev-vdW-DF2 missed our pass mark (0.2 eV and 25%, with differences under 50% off and 85% right in sign). Trends between faces are barely tested. No measured case had a halogen, a precursor or a large ligand, or was on Mo or a compound.", "In all 26 whole reactions that were checked against tabulated enthalpies (of metal halides, carbonyls and RuO₄), all four methods put the way from the gaseous precursor to the film too far uphill, by a mean 1.6 to 1.9 eV a molecule (47% to 57% of the mean size). Their spread doesn't show this error, and how it's shared among the steps is unknown.", "A random 75 early fragments were searched again, about three times as hard and from another seed. In rev-vdW-DF2 that found a state over 0.1 eV lower (3% of a mean formation energy) in 6 of them, by at most 0.8 eV. The larger ones among them had had about 50 to 65 starts on PET-MAD, where later ones have 112."], "first_starts_that_became_something_else_on_PET-MAD": {"Ru(CH3NC(CH3)NCH2)(Me-amd)(OCCO)*": 5, "Ru(Me-amd)(CO)2* + CH3NC(CH3)NCH2*": 5, "Ru(CH3NC(CH3)NCH2)(Me-amd)(CO)* + CO*": 3, "Ru(CH3NC(CH3)(NCH3)CO)(CH3NC(CH3)NCH2)(CO)*": 1, "others": 7}, "formation_energy_eV": {"reaction": "Ru(solid) + 10 CH4(g) + 4 NH3(g) + 2 H2O(g) → Ru(CH3NC(CH3)NCH2)(Me-amd)(CO)2* + 19.5 H2(g)", "rev-vdW-DF2": 9.26, "r²SCAN+rVV10": 11.05, "optB88-vdW": 8.53, "RPBE": 13.79, "range": "5.26 eV, 49% of their mean size (2.52 eV without RPBE)", "signs": "agree"}, "in_rev-vdW-DF2": {"bonded": "Ru to 2 Al; C to 1 Al (×2); N to 1 Al (×4)", "bonds_to_the_slab_Å": {"Ru1–Al(s)": [2.83, 2.84], "C2–Al(s)": [2.06], "N5–Al(s)": [1.98], "N11–Al(s)": [2.01], "N20–Al(s)": [2.02], "N26–Al(s)": [1.97], "C33–Al(s)": [2.12]}, "own_bonds_Å": {"Ru1–N5": 2.28, "C2–N5": 1.53, "N5–C6": 1.4, "C6–C7": 1.51, "C6–N11": 1.32, "N11–C12": 1.47, "Ru1–N20": 2.23, "C16–N20": 1.48, "Ru1–C21": 2.37, "N20–C21": 1.4, "C21–C22": 1.51, "C21–N26": 1.36, "N26–C27": 1.46, "Ru1–C31": 1.84, "C31–O32": 1.17, "Ru1–C33": 1.93, "C33–O34": 1.2}, "bader_charge_e": -3.14, "bader_charges_e": {"Ru1": 0.54, "C2": -0.34, "N5": -1.25, "C6": 0.94, "C7": 0.02, "N11": -1.33, "C12": 0.3, "C16": 0.3, "N20": -1.25, "C21": 0.81, "C22": 0.03, "N26": -1.32, "C27": 0.33, "C31": 0.83, "O32": -1.15, "C33": 0.36, "O34": -1.13}, "work_function_eV": {"clean": 3.39, "with_it": 3.42}, "largest_move_of_a_slab_atom_Å": 0.22, "poses_and_their_eV_above_it_on_the_structures_mesh": [["Ru to 2 Al; C to 1 Al (×2); N to 1 Al (×4)", 0.0], ["Ru to 1 Al; C to 1 Al; N to 1 Al (×3); O to 1 Al", 0.02]], "structure_Å": "Ru1 0.00 0.00 2.31; C2 -1.21 3.04 2.11; H3 -1.02 3.92 2.75; H4 -1.98 2.43 2.61; N5 0.09 2.25 1.96; C6 1.10 2.84 2.72; C7 0.88 3.06 4.19; H8 1.63 2.51 4.79; H9 -0.11 2.70 4.49; H10 0.98 4.12 4.46; N11 2.20 3.31 2.14; C12 3.26 3.81 3.01; H13 4.16 3.99 2.40; H14 2.98 4.76 3.50; H15 3.53 3.09 3.80; C16 -0.27 -3.03 2.96; H17 -1.20 -3.20 2.38; H18 -0.58 -2.58 3.92; H19 0.21 -4.01 3.13; N20 0.59 -2.14 2.16; C21 1.70 -1.58 2.80; C22 2.05 -2.03 4.19; H23 1.21 -2.44 4.74; H24 2.48 -1.22 4.79; H25 2.82 -2.83 4.10; N26 2.63 -0.92 2.08; C27 3.68 -0.26 2.86; H28 4.29 -0.97 3.45; H29 4.37 0.24 2.17; H30 3.26 0.50 3.54; C31 -0.02 0.13 4.15; O32 -0.08 0.16 5.32; C33 -1.91 -0.28 2.25; O34 -2.81 -0.42 3.02; Al(s) 0.36 1.71 0.08; Al(s) -1.76 -0.42 0.13; Al(s) -1.70 3.66 0.20; Al(s) 2.42 3.65 0.17; Al(s) 0.43 -2.53 0.18; Al(s) 2.51 -0.50 0.16"}, "doubts": ["Some of these results are doubtful; see the notes after them."], "notes_on_the_results": {"doubts": ["In DFT 2 of its 4 starts didn't stay whole, and the lowest of those became Ru(CH3NC(CH3)NCH2)(CO)2* + Me-amd*, so this minimum may be a high and short-lived one, whose energy is no guide to how strongly the face binds it."]}, "run_times": ["a search for a fragment's poses with the learned potential PET-MAD (160 atoms): 1,530 s on 16 vCPUs (AMD EPYC).", "relaxations with a learned potential, and not DFT (160 atoms): 48 s on one shared H100.", "rev-vdW-DF2 relaxation of a slab, 5 runs (126 to 160 atoms): 84 to 771 s each on 16 vCPUs (AMD EPYC, Intel Xeon).", "rev-vdW-DF2 single point on a slab, with a search for lower electronic states, 4 runs (126 to 160 atoms): 52 to 736 s each on 16 vCPUs (AMD EPYC, Intel Xeon).", "r²SCAN+rVV10 single point on a slab, with a search for lower electronic states, 2 runs (126 to 160 atoms): 325 to 403 s each on 16 vCPUs (AMD EPYC, Intel Xeon).", "optB88-vdW single point on a slab, with a search for lower electronic states, 2 runs (126 to 160 atoms): 91 to 100 s each on 16 vCPUs (AMD EPYC).", "RPBE single point on a slab, with a search for lower electronic states, 2 runs (126 to 160 atoms): 63 to 281 s each on 16 vCPUs (AMD EPYC, Intel Xeon).", "rev-vdW-DF2 force constants of an adsorbate by finite differences in the DFT code, 6 runs (160 atoms): 704 to 3,860 s each on 16 vCPUs (AMD EPYC, Intel Xeon)."]}